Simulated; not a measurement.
{"formula": "Ca2Ni16Zn", "space_group": "R3m", "property": "magnetic ground state among collinear orders", "method": {"name": "r²SCAN", "program": "dft", "known_error": "On metals of V to Ni other than oxides and halides in our tests, it told rightly whether a magnet has a net moment or is an antiferromagnet in 82 of 96, made strong magnets' net moments 14% too large on average, and gave moments to 13 of 22 that have no magnetic order. Its competing phases and elements may have used any of our builds. Put on one zero, their energies agreed within 0.13 meV per atom in nine of ten, but about one magnetic run in fifty ended in another state."}, "notes": ["The moments are spins alone, and a site's is that within a sphere whose radius is about 0.4 of its atom's shortest bond.", "A label such as Ca1 counts that element's sites, in the structure's order.", "Moments that are too large can reverse the polarisation's sign, as they do in iron.", "In our tests r²SCAN made most magnetic metals' net moments too large, a few by over half. A weak moment can be several times too large, and even a large one may not be real."], "caution": "Some of these results are doubtful; see the notes after them.", "structure": {"cell": {"a": 8.276, "c": 11.969}, "sites": [["Ca", "3a", 0, 0, 0], ["Ca", "3a", 0, 0, 0.31], ["Ni", "3a", 0, 0, 0.5545], ["Ni", "9b", 0.165, 0.835, 0.4859], ["Ni", "9b", 0.165, 0.835, 0.8321], ["Ni", "9b", 0.1685, 0.8315, 0.1407], ["Ni", "18c", -0.0002, 0.2916, 0.6524], ["Zn", "3a", 0, 0, 0.7518]], "relaxed_in": "r²SCAN", "starting_structure": "a calculated one from the Alexandria database"}, "values": {"magnetic_order": "ferromagnetic", "kind_of_order_is_decided_in_this_method": true, "net_moment_μB_per_formula_unit": 8.79, "magnetisation_T": 0.43, "site_moments_μB": {"Ca1": -0.06, "Ca2": -0.06, "Ni1": 0.61, "Ni2": 0.6, "Ni3": 0.6, "Ni4": 0.63, "Ni5": 0.69}, "spin_polarisation_at_fermi_level_percent": -68, "list_of_orders": [{"order": "parallel spins", "energy_meV_per_magnetic_atom": 0}, {"order": "spins opposed in half of the Ni2–Ni5 pairs at 2.35 Å and none of the Ni4–Ni5 pairs at 2.47 Å (0.5 μB on Ni)", "energy_meV_per_magnetic_atom": 41}, {"order": "spins opposed in half of the Ni2–Ni5 pairs at 2.35 Å and all of the Ni4–Ni5 pairs at 2.47 Å (0.2 to 0.6 μB on Ni)", "energy_meV_per_magnetic_atom": 43}]}, "ground_state": {"method": "r²SCAN", "program": "dft", "energy_above_hull_meV_per_atom": 11}, "notes_on_the_results": {"notes": ["By their coarse meshes of k-points, the list's energies can be several meV off.", "The polarisation is averaged over about 0.1 eV, and is negative since it favours the minority spin.", "This is the lowest state found from 32 collinear starts. The list's distances and energies, per Ni, are from rougher runs with fewer k-points, on the structure relaxed from parallel spins. With the two compared states relaxed and with the full k-points, the best other state lies 40 meV per Ni higher. The list leaves out further states, from +43 up."]}}